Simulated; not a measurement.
{"formula": "BaPbGeO4", "space_group": "P2_12_12_1", "property": "dielectric response", "method": {"name": "r²SCAN perturbation theory, at 0 K", "program": "dft", "known_error": "In our tests of r²SCAN on salts of Pb or Bi, without spin–orbit coupling, the static permittivity was typically 17% from the measured one and up to 68% (12 crystals), and no electronic permittivity under 10 was compared with a measurement."}, "notes": ["The indices and the reflectance, at normal incidence, hold well below the gap and above the vibrations, and the polarisability is by Clausius and Mossotti's relation. A single permittivity is a mean over directions, and the single index and the reflectance follow from the mean electronic permittivity. The principal indices are listed lowest first, and the birefringence is their spread.", "Tensors have x along a and y in the plane of a and b, and a Born tensor is that of the atom at its site's listed position, with a row for each direction of the field. An element's sites are numbered in the structure's order.", "The listed frequencies are harmonic, at Γ and transverse, with each degenerate set given once. Stability away from Γ wasn't calculated.", "The static permittivity is for a cell that keeps its shape, so it leaves out any part from a piezoelectric strain.", "The remaining notes are on the crystal's structure and ground state.", "The gap in r²SCAN is typically 20 to 30% too narrow, by our tests.", "With spin–orbit coupling a gap in r²SCAN is usually too narrow, so it needn't be nearer the real one than the gap without."], "values": {"static_permittivity": 13.9, "electronic_permittivity": 3.88, "ionic_permittivity": 9.98, "refractive_index": 1.97, "principal_refractive_indices": [1.955, 1.967, 1.987], "birefringence": 0.031, "reflectance_below_the_gap": 0.107, "electronic_polarisability_Å3_per_formula_unit": 14.3, "static_permittivity_tensor": [[14.2, 0, 0], [0, 11.5, 0], [0, 0, 15.9]], "electronic_permittivity_tensor": [[3.82, 0, 0], [0, 3.87, 0], [0, 0, 3.95]], "born_charges_e": [{"site": "Ba", "mean": 2.77, "tensor": [[2.85, 0.07, -0.33], [0.05, 2.77, 0.01], [-0.35, 0, 2.71]]}, {"site": "Pb", "mean": 2.79, "tensor": [[2.69, -0.1, 0.12], [-0.06, 2.85, -0.24], [-0.02, -0.06, 2.82]]}, {"site": "Ge", "mean": 3.29, "tensor": [[3.06, -0.33, 0.48], [-0.27, 3.39, 0.51], [-0.15, 0.04, 3.41]]}, {"site": "O1", "mean": -2.24, "tensor": [[-2.51, -0.23, -0.57], [-0.09, -1.81, -0.26], [-0.65, -0.28, -2.39]]}, {"site": "O2", "mean": -2.19, "tensor": [[-1.41, 0.47, -0.22], [0.25, -3.54, -0.13], [-0.13, 0.06, -1.62]]}, {"site": "O3", "mean": -2.21, "tensor": [[-2.19, -0.04, 0.09], [-0.02, -1.43, 0.29], [0.06, -0.08, -3.01]]}, {"site": "O4", "mean": -2.21, "tensor": [[-2.48, -0.28, -0.23], [-0.3, -2.23, -0.36], [-0.15, -0.07, -1.92]]}], "infrared_active_frequencies_cm-1": [45, 45, 52, 59, 64, 69, 71, 80, 91, 97, 108, 108, 112, 120, 120, 121, 134, 139, 151, 154, 161, 163, 176, 180, 188, 190, 192, 194, 201, 201, 223, 227, 230, 283, 298, 310, 318, 338, 339, 350, 354, 357, 371, 373, 387, 390, 415, 425, 659, 671, 681, 700, 703, 709, 724, 727, 736, 768, 770, 778], "permittivity_that_each_adds": [0.44, 0.13, 0.75, 0.0, 0.28, 0.14, 0.08, 0.09, 0.24, 0.02, 0.0, 0.0, 0.56, 0.06, 0.97, 0.29, 0.56, 0.47, 0.02, 0.07, 0.89, 0.01, 0.58, 0.06, 0.3, 0.01, 0.34, 0.13, 0.03, 0.02, 0.02, 0.05, 0.05, 0.02, 0.16, 0.2, 0.11, 0.33, 0.04, 0.04, 0.29, 0.21, 0.02, 0.01, 0.09, 0.01, 0.02, 0.16, 0.14, 0.0, 0.15, 0.13, 0.1, 0.02, 0.03, 0.01, 0.01, 0.01, 0.03, 0.0], "other_optical_frequencies_cm-1": [44, 55, 65, 77, 89, 95, 120, 141, 165, 183, 194, 242, 278, 295, 343, 380, 381, 660, 686, 723, 766], "highest_polar_longitudinal_frequency_cm-1": 790}, "structure": {"cell": {"a": 6.23, "b": 7.69, "c": 10.209}, "sites": [["Ba", "4a", 0.0222, 0.2503, 0.2142], ["Pb", "4a", 0.0688, 0.4508, 0.5909], ["Ge", "4a", 0.0198, 0.958, 0.5902], ["O", "4a", 0.0636, 0.5496, 0.0603], ["O", "4a", 0.0885, 0.7388, 0.5553], ["O", "4a", 0.2, 0.4829, 0.801], ["O", "4a", 0.2434, 0.0482, 0.6662]], "relaxed_in": "r²SCAN", "starting_structure": "a calculated one from the Materials Project"}, "ground_state": {"method": "r²SCAN", "program": "dft", "energy_above_hull_meV_per_atom": 0, "magnetic_order": "none"}, "notes_on_the_results": {"notes": ["Of the 9.98 that the ions add to the mean permittivity, 0.97 comes from the vibration at 120 cm⁻¹ (kinetic energy 55% O, 22% Ba and 18% Ge) and 0.89 from that at 161 cm⁻¹ (42% O, 34% Ge, 14% Pb and 10% Ba). The lowest vibration that adds 0.1 or more is at 45 cm⁻¹ (70% Pb and 18% Ba), and adds 0.44. The polar vibrations' mean frequency, weighted by what each adds and taken over inverse squares, is 99 cm⁻¹.", "The lowest optical vibration's kinetic energy is 75% Pb and 11% Ba, and the highest one's 89% O and 11% Ge."]}, "run_times": {"this_property": ["r²SCAN DFPT Γ-point phonons, permittivity and Born charges with their ground state (28 atoms, 24 k-points, further k-points of its own for the field's response): 4.5 min on 16 vCPUs (Intel Xeon)."]}}